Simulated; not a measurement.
{"formula": "YMg2Ni9", "space_group": "R-3m", "property": "magnetocrystalline anisotropy and orbital moments", "method": {"name": "r²SCAN with spin–orbit coupling, in the projected form, by second variation, summed by tetrahedra, without the spins' canting", "program": "dft", "known_error": "On 20 ferromagnetic metals in our tests, given their measured structures and orders, it had the measured easy direction for 16 and the anisotropy constant within a factor of two for 10, but another order can reverse its sign. r²SCAN has no unique form for spins that can tilt. On 60 random magnets with small cells, in the DFT code but with smearing, older PAW data and coarser k-meshes, the spin–orbit part in its multicollinear form, which we trust less, differed from the projected form's by a median of 21%, and had the other sign for 6."}, "notes": ["The anisotropy is for 0 K, and includes the dipolar energy. We haven't tested the orbital moments against measurements.", "An element's sites are numbered as they come in the structure."], "caution": "The crystal's structure or ground state is in some doubt; see the notes after the results.", "structure": {"cell": {"a": 4.809, "c": 23.393}, "sites": [["Y", "3a", 0, 0, 0], ["Mg", "6c", 0, 0, 0.144], ["Ni", "3b", 0, 0, 0.5], ["Ni", "6c", 0, 0, 0.3337], ["Ni", "18h", 0.1654, 0.8346, 0.2492]], "relaxed_in": "r²SCAN", "starting_structure": "a calculated one from the Materials Cloud three-dimensional crystals database, as copied in the data set Massive Atomic Diversity"}, "values": {"anisotropy_constant_MJ_per_m3": -0.14, "anisotropy_energy_meV_per_magnetic_atom": -0.015, "easy_plane_at_right_angles_to": "c", "direction_is_clear_of_the_k_point_error": true, "field_that_turns_it_out_of_the_plane_T": 1.5, "spin_magnetisation_T": 0.23, "orbital_moments_μB": {"spins along c": {"Y": -0.003, "Ni1": 0.018, "Ni2": 0.024, "Ni3": 0.033}, "spins along a": {"Y": -0.004, "Ni1": 0.022, "Ni2": 0.031, "Ni3": 0.033}}}, "ground_state": {"method": "r²SCAN", "program": "dft", "energy_above_hull_meV_per_atom": 0, "magnetic_order": "ferromagnetic"}, "notes_on_the_results": {"notes": ["Spin–orbit coupling is added to the collinear state by second variation. In r²SCAN the spin moments within atomic spheres are Y −0.06, Ni1 0.30, Ni2 0.41, Ni3 0.43 μB.", "The spins lie in the plane at right angles to c. Along c they cost 0.0154 meV per magnetic atom more, so K = −0.142 MJ/m³, to within about 0.028 from the k-points and how they are summed.", "In meV per magnetic atom, the energy along a less that along c is made of −0.0128 from spin–orbit coupling in second variation with smearing, −0.0029 from removing the smearing and +0.0003 from the dipolar fields between the atoms (without a sample's shape). Half the change in each element's spin–orbit energy is Y +0.0008, Mg +0.0000, Ni −0.0126. That splits what two elements cause together equally between them, and would add up to the first part if second order were exact.", "Orbital moments are means over a site's atoms, projected on orthogonalised (Löwdin) atomic orbitals, in second variation, and positive where parallel to the atom's spin.", "As a magnet it has no easy axis, and so no magnetic hardness.", "The dipolar part is summed over the spin density of the run without spin–orbit coupling. It leaves out each atom's field on itself, taking an atom to be all the points that lie nearest to it.", "In its projected form, r²SCAN sees the spin density only along the direction that is being tested, so a tilt of the spins away from that direction has no exchange field. Symmetry lets the spins cant when they lie along some of these directions. The projected form leaves out the energy of that canting, which can exceed the whole anisotropy, and reverse its sign.", "The finest k-mesh has 2,048 points. The directions' energies are summed on it by tetrahedra, which have no smearing but converge more slowly with the k-mesh. The density, the spin and orbital moments and the elements' shares have a Gaussian smearing of 0.1 eV. The PAW data and the cutoff, of 528 eV, are the defaults of the DFT code.", "The remaining notes are on the crystal's structure and ground state.", "DFT often gives a metal weak moments that the real one lacks, so this one's may not be real."]}, "run_times": {"this_property": ["r²SCAN single point (12 atoms, 256 k-points, spin-polarised): 31 s on 4 vCPUs (Intel Xeon).", "NumPy and SciPy, dipolar sum over the spin density: 9 s on 4 vCPUs (Intel Xeon).", "r²SCAN single point with force-theorem magnetic anisotropy, continued from the converged state (12 atoms, 256 k-points, 2,048-point k-mesh for the non-self-consistent bands, spin-polarised): 4.3 min on 4 vCPUs (Intel Xeon).", "Together these used 20 vCPU-minutes."]}}